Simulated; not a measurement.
{"formula": "SrCu7O12", "space_group": "Im-3", "property": "electric field gradients and quadrupole couplings", "method": {"name": "r²SCAN", "program": "dft", "known_error": "In our tests on 74 crystals, none a known magnet or with a U, 83 quadrupole couplings lay typically 10% from the measured ones, but small ones can be far off, and in four salts with nearly degenerate d orbitals Fe's Mössbauer splittings were mostly 1.6 to 3 times too large."}, "notes": ["The gradients are for atoms at rest. Vzz is the tensor's principal value of largest size. A coupling is the size of eQVzz/h, for the isotope's tabulated quadrupole moment Q (Stone, IAEA, INDC(NDS)-0833, 2021). A site's number counts its element's sites in the structure's order.", "The gradients are those of the magnetic state, whose order, uneven filling of the orbitals or slight distortion can give a site a gradient or an asymmetry that the structure's symmetry forbids. Where it makes a site's atoms differ, the largest is given. An NQR line leaves out the hyperfine field of that order, which would split it.", "The remaining notes are on the crystal's structure and ground state.", "Without a U, r²SCAN can turn an insulating oxide or halide with moments into a metal.", "r²SCAN can give a metal moments that are too large, or that the real one lacks, and can choose the wrong order."], "caution": "Some of these results are doubtful; see the notes after them.", "structure": {"cell": {"a": 7.259}, "sites": [["Sr", "2a", 0, 0, 0], ["Cu", "6b", 0, 0.5, 0.5], ["Cu", "8c", 0.25, 0.25, 0.25], ["O", "24g", 0, 0.1752, 0.3157]], "relaxed_in": "r²SCAN", "starting_structure": "a calculated one from the Alexandria database"}, "values": {"sites": {"Sr": {"Vzz_1e21_V_per_m2": 0.0}, "Cu1": {"Vzz_1e21_V_per_m2": -11.2, "asymmetry": 0.04, "Vzz_axis": "along ⟨100⟩", "isotope": "63Cu", "quadrupole_coupling_size_MHz": 59.6, "highest_NQR_line_MHz": 29.8}, "Cu2": {"Vzz_1e21_V_per_m2": -0.99, "asymmetry": 0.0, "Vzz_axis": "along ⟨111⟩", "isotope": "63Cu", "quadrupole_coupling_size_MHz": 5.26, "highest_NQR_line_MHz": 2.63}, "O": {"Vzz_1e21_V_per_m2": -15.9, "asymmetry": 0.29, "isotope": "17O", "quadrupole_coupling_size_MHz": 9.84, "highest_NQR_line_MHz": 2.9}}}, "ground_state": {"method": "r²SCAN", "program": "dft", "energy_above_hull_meV_per_atom": 58, "magnetic_order": "antiferromagnetic"}, "notes_on_the_results": {"notes": ["By Löwdin's projections, Cu1's d orbitals hold 9.13 electrons, and dxy + dx²−y² − (dxz + dyz)/2 − dz² is −0.66, with z along the axis of Vzz; Cu2's d orbitals hold 9.05 electrons, and dxy + dx²−y² − (dxz + dyz)/2 − dz² is −0.04, with z along the axis of Vzz. These counts move charge from anions to cations, so they compare only between sites with like neighbours, and to about 0.03 electron. A positive imbalance makes Vzz more positive, but uneven p orbitals, which aren't counted, often outweigh it.", "At O, a coarser mesh of k-points may change the gradient by up to a quarter, or by 0.04 × 10²¹ V/m² where it is small."]}, "run_times": {"this_property": ["r²SCAN single point with electric field gradients, 2 runs (40 atoms, spin-polarised): 25 s (128 k-points) and 33 s (250 k-points) on 16 vCPUs (AMD EPYC).", "r²SCAN single point (40 atoms, 256 k-points, spin-polarised): 44 s on 16 vCPUs (AMD EPYC).", "Together these used 27 vCPU-minutes."]}}